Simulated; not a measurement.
{"formula": "BaRh2Sn2", "space_group": "Fddd", "property": "orbital make-up of the electronic states", "method": {"name": "r²SCAN, with Löwdin's projections of the states", "program": "our DFT code", "known_error": "In our tests on 61 crystals, our DFT code and VASP agreed within 0.05 eV on a centre and 1 point on a share nine times in ten, but another choice of orbitals often changes a share by 10 to 60% of itself, and typically moves a centre by 0.1 eV, or by 0.3 for an early metal's d and 0.7 for a metal's p."}, "notes": ["Our DFT code projects the states on free atoms' orbitals, made orthogonal by Löwdin's method, and our own script averages over energy, so counts and shares are approximate.", "A shell's centre is the mean energy of the middle 80% of its filled states, over all its element's atoms, and its marks are the means around their 10% and 90% points. Its count includes its share of the bonds, so a formally empty shell has one too.", "Energies are from the Fermi level, and states are counted down to −12 eV, or −17 for Ba 5p, Sn 5s and Sn 5p. A shell may have gaps between its marks, so its centre is a mean and needn't be a level. Weight in a distant band can pull a mark far out, and the centre too.", "Densities of states are of both spins, and are converged to about 5%, except beside narrow peaks and in dips. Those at the Fermi level are averaged over about 0.1 eV, so beside a steep edge they take in its tail.", "The rest of the states lies in shells that aren't named, such as most elements' outer s, or in no orbital, as between the atoms. Most metals' empty p shells aren't projected on, so their neighbours' counts and shares take in part of that weight.", "The empty d shell of Ba is projected on for the shares, and not for the counts.", "The d shell of Ba is wide enough to take in part of the neighbours' states, so its weight at the Fermi level can be too high.", "These states are calculated without spin–orbit coupling, which would split Ba 5p and Sn 5p."], "structure": {"origin_choice": 2, "cell": {"a": 6.452, "b": 11.417, "c": 13.754}, "sites": [["Ba", "8a", 0.125, 0.125, 0.125], ["Rh", "16g", 0.125, 0.125, 0.5119], ["Sn", "16f", 0.125, 0.4422, 0.125]], "relaxed_in": "r²SCAN", "starting_structure": "a calculated one from the Alexandria database"}, "values": {"filled_shells": {"Ba 5p": {"electrons_per_atom": 6.0, "centre_eV": -13.82, "lower_mark_eV": -13.9, "upper_mark_eV": -13.6}, "Rh 4d": {"electrons_per_atom": 8.6, "centre_eV": -2.44, "lower_mark_eV": -3.9, "upper_mark_eV": -1.3}, "Sn 5s": {"electrons_per_atom": 1.5, "centre_eV": -7.79, "lower_mark_eV": -8.8, "upper_mark_eV": -4.1}, "Sn 5p": {"electrons_per_atom": 2.8, "centre_eV": -2.92, "lower_mark_eV": -5.0, "upper_mark_eV": -0.7}}, "states_at_the_fermi_level_per_eV_per_atom": 0.67, "mean_states_per_eV_per_atom_in_ranges_from_the_fermi_level": {"−1.5 to 0 eV": 0.5, "−0.3 to 0 eV": 0.52, "0 to 0.3 eV": 0.71, "0 to 1.5 eV": 0.61}, "shares_at_the_fermi_level_percent": {"Rh 4d": 48, "Sn 5p": 29, "Ba 5d": 13, "Sn 5s": 3, "the rest": 8}, "states_at_the_fermi_level_per_eV_per_atom_of_its_element": {"Ba 5d": 0.42, "Rh 4d": 0.8, "Sn 5s": 0.045, "Sn 5p": 0.5}}, "ground_state": {"method": "r²SCAN", "program": "our DFT code", "energy_above_hull_meV_per_atom": 22, "magnetic_order": "none"}, "notes_on_the_results": {"notes": ["Within 1.5 eV of the Fermi level the density of states, per eV and atom and averaged over about 0.1 eV, is highest (1.13) at the lower end of that range. Within 1.5 eV of the Fermi level it is lowest (0.037) at −0.85 eV.", "The remaining notes are on the crystal's structure and ground state.", "The crystal lies 22 meV per atom above another structure of this formula, one built by analogy with a form of BaRh₂Ge₂, in space group I4/mmm."]}, "run_times": {"this_property": ["Our DFT code, r²SCAN single point with density of states, 2 runs (10 atoms, 7×7×7 k-mesh, 13×13×13 k-mesh for the density of states): 51 to 67 s each on 16 vCPUs (Intel Xeon).", "Of these, the runs added for the analysis of the shells (methods run: r²SCAN) used 14 vCPU-minutes.", "Of these, the runs added for the analysis of the Fermi level (methods run: r²SCAN) used 18 vCPU-minutes.", "A calculation may also rest on runs that weren't added for it."]}}